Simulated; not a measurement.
{"formula": "ZnGa2GeN4", "space_group": "I-42m", "property": "surface energy and band edges", "of": {"face": "(1 0 1)", "termination": "half a plane of Zn, with N at 0.57 Å beneath it as cut"}, "method": {"name": "r²SCAN on a slab, with HSE06 for the band edges that are marked so", "program": "dft", "known_error": "In our tests on ten faces, ionisation energies were on average 0.4 eV off in HSE06 and 0.8 in r²SCAN, and up to 1.1 and 1.7 too low (MgO), and seven faces' affinities 0.3 and 0.4 eV off on average, and up to 0.9 and 1.2; the surface energy is untested."}, "notes": ["The band edges are the crystal's own, and leave out the face's states in the gap.", "The cut leaves half of one plane on each side, and a face that ends in a whole plane can have very different values.", "The cut breaks 8.9 Ga–N (1.95 Å) and 8.9 Zn–N (2.03 Å) bonds per nm², for the two new faces together.", "The slab is bare and stoichiometric. A learned potential (PET-OMat) chose its cut and starting positions, from which r²SCAN relaxed it, with its middle held. A reconstruction may have been missed.", "The remaining notes are on the crystal's structure and ground state.", "The gap in r²SCAN is typically 20 to 30% too narrow, by our tests."], "structure": {"cell": {"a": 4.524, "c": 8.867}, "sites": [["Zn", "2a", 0, 0, 0], ["Ga", "4d", 0, 0.5, 0.25], ["Ge", "2b", 0, 0, 0.5], ["N", "8i", 0.234, 0.234, 0.3748]], "relaxed_in": "r²SCAN", "starting_structure": "a calculated one from the Alexandria database", "slab": {"atoms": 80, "thickness_A": 20.1, "surface_cell": {"a": 4.52, "b": 9.95, "gamma": 90.0}}}, "values": {"surface_energy_J_per_m2": 2.52, "ionisation_energy_eV": 6.01, "electron_affinity_eV": 3.92, "ionisation_energy_hse06_eV": 6.45, "electron_affinity_hse06_eV": 3.46, "gap_at_face_eV": 0.83, "filled_surface_states_above_valence_top_eV": 0.99, "empty_surface_states_below_conduction_bottom_eV": 0.28, "tensile_surface_stress_averaged_over_directions_N_per_m": -0.7, "outer_atoms_move_out_from_slab_middle_A": {"Zn": -0.37}}, "ground_state": {"method": "r²SCAN", "program": "dft", "energy_above_hull_meV_per_atom": 6, "magnetic_order": "none"}, "notes_on_the_results": {"notes": ["Another cut of this face gives 2.48 J/m², as the mean of its two sides."]}, "run_times": {"this_property": ["The learned potential PET-OMat, first guess at the structure, which DFT may not use (8 atoms): 9 s on 4 vCPUs (Intel Xeon).", "The learned potential PET-OMat, screening and relaxations of candidate slabs, 4 runs (at most 128 atoms): from 64 s (1 face) to 4.0 min (13 faces) on 16 vCPUs, summing to 7.5 min.", "r²SCAN single point, 22 runs: from 13 s (48 atoms, 6 k-points, cell with vacuum) to 7.6 min (80 atoms, 70 k-points, cell with vacuum) on 16 vCPUs (AMD EPYC), summing to 33 min.", "r²SCAN single point, 11 runs: from 9 s (8 atoms, 128 k-points) to 2.2 min (8 atoms, 2,250 k-points) on 4 vCPUs (AMD EPYC), summing to 7.4 min.", "r²SCAN relaxation in a fixed cell, 6 runs (cell with vacuum): from 15 s (32 atoms, 9 k-points, 5 steps) to 95 s (80 atoms, 15 k-points, 5 steps) on 16 vCPUs, summing to 4.4 min.", "r²SCAN single point with band energies, 3 runs (cell with vacuum): from 42 s (48 atoms, 16 k-points, bands at 24 k-points) to 2.7 min (80 atoms, 24 k-points, bands at 29 k-points) on 16 vCPUs (AMD EPYC), summing to 5.5 min.", "r²SCAN single point with band energies, 2 runs (8 atoms, bands at 1 k-point): 6 s (75 k-points) and 8 s (5×5×5 k-mesh) on 4 vCPUs (AMD EPYC).", "HSE06 single point (8 atoms, 5×5×5 k-mesh): 8 s on 16 vCPUs (AMD EPYC).", "HSE06 single point, 3 runs (cell with vacuum): from 3.4 min (32 atoms, 9 k-points) to 24 min (48 atoms, 8 k-points) on 16 vCPUs (AMD EPYC), summing to 43 min.", "Together these used 25 vCPU-hours.", "These runs were for 7 cuts of its faces together."]}}